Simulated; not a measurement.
{"formula": "Ni8AlB2", "space_group": "C2/m", "property": "optical response and colour of a metal", "method": {"name": "r²SCAN", "program": "dft", "known_error": "In our tests on 21 metals, its reflectance near 633 nm missed the measured one by 4 percentage points in the median, but by 19 to 28 in copper, TiN and AuAl₂, and in an earlier test by 38 in VN."}, "notes": ["The spectrum is that of independent particles, without local fields or spin–orbit coupling. The free electrons' damping isn't calculated, but taken as 0.1 eV. The transitions between bands are smeared by 0.1 eV, and their lifetimes, which would smooth peaks and dips, are left out.", "A reflectance is a flat surface's at normal incidence, and the colour is that of its mirror reflection in daylight. They and ε are means over polarisations. The film is free-standing and has that mean ε, and the sunlight is AM1.5G. The sphere is far smaller than the wavelength, and a value for a range is a mean over photon energy.", "The lowest plasmon is taken as the first energy at which ε₁ rises through zero with an ε₂ under 2, or under 5 if that zero is sharp. The strongest peak of energy loss can lie far higher. Over 8 eV ε₁ often grazes zero, so the plasmon can be many eV wide, and another zero could have counted. Its energy hasn't been tested against measurement."], "values": {"unscreened_plasma_energy_of_free_electrons_eV": 3.43, "least_unscreened_plasma_energy_over_polarisations_eV": 3.17, "polarisation_of_plasmon_and_onset": "in the direction in which the crystal conducts best", "lowest_plasmon_eV": 15.62, "interband_onset_eV": null, "reflectance_percent": {"450 nm": 53, "550 nm": 58, "633 nm": 62, "650 nm": 63}, "permittivity_at_633_nm": {"ε1": -7.8, "ε2": 18}, "interband_ε2": {"0.5 eV": 118, "0.75 eV": 67, "1 eV": 44, "1.25 eV": 34, "1.5 eV": 27, "2 eV": 17, "3 eV": 9.5, "5 eV": 8.0}, "plasmonic_quality_−ε1/ε2_at_633_nm": 0.44, "colour_CIELAB": {"L*": 81, "a*": 0, "b*": 6, "C*": 6}, "sunlight_absorbed_by_an_opaque_piece_percent": 36, "daylight_through_a_10_nm_film_percent": 27, "width_of_hyperbolic_range_eV": 0.0, "absorption_of_a_small_sphere_in_water_um2_per_um3": {"400 to 700 nm": 21, "700 to 1350 nm": 4.4}, "mean_interband_ε2_from_800_to_2500_nm": 52}, "structure": {"cell": {"a": 6.303, "b": 9.264, "c": 3.881, "beta": 105.08}, "sites": [["Ni", "4g", 0, 0.2537, 0], ["Ni", "4i", 0.394, 0, 0.201], ["Ni", "8j", 0.1993, 0.1304, 0.5854], ["Al", "2a", 0, 0, 0], ["B", "4h", 0, 0.316, 0.5]], "relaxed_in": "r²SCAN", "starting_structure": "a calculated one from the Alexandria database"}, "ground_state": {"method": "r²SCAN", "program": "dft", "energy_above_hull_meV_per_atom": 100, "magnetic_order": "none"}, "notes_on_the_results": {"notes": ["The free electrons' plasma energy is 3.43 eV (3.8 at 36° from a, 3.3 along b and 3.2 at 51° from c). The plasmon is given for light polarised in the direction in which the crystal conducts best. That polarisation's ε₁ first rises through zero at 4.08 eV, but with an ε₂ of 7.2 that is too damped to count as a plasmon. The lowest zero that is sharp, or has little loss, is the plasmon at 15.62 eV.", "For light polarised in the direction in which the crystal conducts best, the ε₂ of the transitions between bands is already over 1 at 0.3 eV, the lowest energy that is looked at, so no onset is given. A clear window, in which it stays under 1 just above the plasmon, is looked for only where the plasmon lies under 5 eV.", "At 633 nm, depending on the polarisation, the reflectance runs from 60 to 64%, a contrast of 4 points.", "The absorption of a small sphere of it in water has no strong, clear peak between 0.5 and 5 eV, but rises to 52 μm² per μm³ by 5 eV. The sphere's plasmon needs ε₁ near −3.5 and a small ε₂.", "From 4.94 eV to 5.51 eV, ε₁ is negative for one polarisation and positive for another, and that is the widest of several such stretches. But to count as hyperbolic it has to be larger in size than ε₂ in both, and no such range is 0.05 eV wide. Within that stretch it comes nearest at 5.37 eV, where ε is −0.66 + 9.2i at 41° from a and 0.58 + 8.0i at 26° from c."]}, "run_times": {"this_property": ["r²SCAN single point with independent-particle optics (11 atoms, 588 k-points, 294-point k-mesh for the optics, 157 bands, k·p interpolation between the k-points): 99 s on 16 vCPUs (Intel Xeon)."]}}